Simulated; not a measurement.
{"formula": "CrTiS3", "space_group": "R-3", "property": "Bader charges", "method": {"name": "r²SCAN, with Bader's analysis of the density", "program": "our DFT code", "known_error": "In our tests on over 100 crystals, our DFT code's and VASP's mean charges of an element differed by 0.01 e in the median, and by about 0.3 e at most, in perchlorates, where our DFT code's match a calculation with all the electrons."}, "notes": ["A Bader charge is not an oxidation state: in a salt it's usually smaller, and in an alloy it also counts how the atoms share the space.", "Our own script averages the atoms' charges, and gives any maximum of the density on a bond between two like atoms of a non-metal or metalloid to those atoms.", "Electrons between the atoms, as in an electride, count as an atom's unless the density has a maximum there.", "The remaining notes are on the crystal's structure and ground state.", "Without a U, r²SCAN can turn an insulating sulfide or selenide with moments into a metal, as r²SCAN did GaV₄S₈ in our tests, though most such metals had no gap in HSE06 either.", "r²SCAN can give a metal moments that are too large, or that the real one lacks, and can choose the wrong order."], "caution": "The crystal's structure or ground state is in some doubt; see the notes after the results.", "structure": {"cell": {"a": 6.037, "c": 16.821}, "sites": [["Cr", "6c", 0, 0, 0.1583], ["Ti", "6c", 0, 0, 0.3417], ["S", "18f", 0.0042, 0.3197, 0.7513]], "relaxed_in": "r²SCAN", "starting_structure": "a calculated one from the Alexandria database"}, "values": {"mean_charges_e": {"Cr": 1.38, "Ti": 1.76, "S": -1.04}, "mean_basin_volumes_Å3": {"Cr": 9.8, "Ti": 9.4, "S": 23.1}}, "ground_state": {"method": "r²SCAN", "program": "our DFT code", "energy_above_hull_meV_per_atom": 36, "magnetic_order": "ferromagnetic"}, "notes_on_the_results": {"notes": ["The remaining notes are on the crystal's structure and ground state.", "The Ti ions lie on a symmetry axis and, by a rough count from the net moment, may have their d level partly filled, and no run started from a Jahn–Teller distortion that alternates from ion to ion. So r²SCAN could have missed a gap that needs such a distortion, or an order of the orbitals or charges."]}, "run_times": {"this_property": ["Our DFT code, r²SCAN single point with Bader charges (10 atoms, 448 k-points, spin-polarised): 31 s on 16 vCPUs (Intel Xeon)."]}}